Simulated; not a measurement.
{"formula": "NaMg(SO4)F", "space_group": "C2/c", "property": "large polarons", "method": {"name": "r²SCAN, by Fröhlich's model and Feynman's solution of it, from the band masses, the Born charges and the vibrations at Γ", "program": "dft", "known_error": "In our tests on six simple semiconductors and halides, the electrons' coupling lay within 20% of the value that follows from measurements in five (listed by Devreese, arXiv:cond-mat/0004497) and was half of it in CuCl (whose measured phonon we took from memory), and holes, edges of d or f bands and compounds of Pb, Bi or Po weren't tested."}, "notes": ["Masses are in electron masses, at the polar phonons' energy from each band edge, and α is the Fröhlich coupling. The model leaves out short-range forces, which can trap a carrier whatever its α.", "The remaining notes are on the crystal's structure and ground state.", "The gap in r²SCAN is typically 20 to 30% too narrow, by our tests."], "caution": "Some of these results are doubtful; see the notes after them.", "values": {"electron_frohlich_coupling": 4.32, "electron_polaron_binding_meV": 214, "electron_polaron_mass_m_e": 1.5, "hole_frohlich_coupling": 17.7, "hole_polaron_binding_meV": null, "hole_polaron_mass_m_e": null, "mean_longitudinal_polar_phonon_meV": 46}, "structure": {"cell": {"a": 6.633, "b": 8.569, "c": 7.043, "beta": 114.13}, "sites": [["Na", "4e", 0, 0.3305, 0.25], ["Mg", "4a", 0, 0, 0], ["S", "4e", 0, 0.677, 0.25], ["O", "8f", 0.0994, 0.2238, 0.638], ["O", "8f", 0.1697, 0.4252, 0.9015], ["F", "4e", 0, 0.0791, 0.25]], "relaxed_in": "r²SCAN", "starting_structure": "a calculated one from the Materials Project"}, "ground_state": {"method": "r²SCAN", "program": "dft", "energy_above_hull_meV_per_atom": 0, "magnetic_order": "none"}, "notes_on_the_results": {"notes": ["ε∞ is 2.28 and ε₀ is 9.20, and 1/ε∞ − 1/ε₀, as a mean over directions, is 0.322. The longitudinal polar modes that screen most lie between 12 and 149 meV. One mean stands for them only roughly.", "Electrons, at Γ: the conductivity mass is 0.52, and α uses ⟨√m⟩² = 0.52. Summed over the polar modes, α is 4.32, and with a mean phonon of 46 meV the length √(ħ/2mω) is 12.6 Å. The polaron is bound by 214 meV, and its mass is 1.5.", "Holes, at Γ: the conductivity mass is 6.7, and α uses ⟨√m⟩² = 8.3. Summed over the polar modes, α is 17.73, and with a mean phonon of 45 meV the length √(ħ/2mω) is 3.2 Å. The polaron is bound by 1640 meV, and its mass is 19000. With the band's anisotropy, the coupling is taken to add to the polaron's mass as α = 20.06 would in a round band. By direction and band, the masses run from about 3.6 to 21 or more, so one mass stands for them only roughly. The polaron's binding and mass count as no value, since so strongly coupled a carrier may well trap itself and hop, which a large polaron's model doesn't describe."]}, "run_times": {"this_property": ["r²SCAN DFPT Γ-point phonons, permittivity and Born charges with their ground state (16 atoms, 48 k-points, further k-points of its own for the field's response): 30 s on 16 vCPUs (AMD EPYC).", "r²SCAN single point with band energies (16 atoms, 48 k-points, bands at 105 k-points): 9 s on 16 vCPUs (AMD EPYC).", "Together these used 10 vCPU-minutes."]}}